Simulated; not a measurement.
{"formula": "Hf4CS5", "space_group": "C2/m", "property": "optical response and colour of a metal", "method": {"name": "r²SCAN", "program": "dft", "known_error": "In our tests on 21 metals, its reflectance near 633 nm missed the measured one by 4 percentage points in the median, but by 19 to 28 in copper, TiN and AuAl₂, and in an earlier test by 38 in VN."}, "notes": ["The spectrum is that of independent particles, without local fields or spin–orbit coupling. The free electrons' damping isn't calculated, but taken as 0.1 eV. The transitions between bands are smeared by 0.1 eV, and their lifetimes, which would smooth peaks and dips, are left out.", "A reflectance is a flat surface's at normal incidence, and the colour is that of its mirror reflection in daylight. They and ε are means over polarisations. The film is free-standing and has that mean ε, and the sunlight is AM1.5G. The sphere is far smaller than the wavelength, and a value for a range is a mean over photon energy.", "The lowest plasmon is taken as the first energy at which ε₁ rises through zero with an ε₂ under 2, or under 5 if that zero is sharp. The strongest peak of energy loss can lie far higher."], "values": {"unscreened_plasma_energy_of_free_electrons_eV": 3.31, "least_unscreened_plasma_energy_over_polarisations_eV": 2.13, "polarisation_of_plasmon_and_onset": "in the direction in which the crystal conducts best", "lowest_plasmon_eV": 1.33, "interband_onset_eV": null, "width_of_clear_window_above_plasmon_eV": 0.41, "reflectance_percent": {"450 nm": 37, "550 nm": 41, "633 nm": 38, "650 nm": 37}, "permittivity_at_633_nm": {"ε1": 15, "ε2": 7.8}, "interband_ε2": {"0.5 eV": 5.5, "0.75 eV": 1.4, "1 eV": 0.49, "1.25 eV": 0.83, "1.5 eV": 0.99, "2 eV": 9.1, "3 eV": 9.3, "5 eV": 5.4}, "colour_CIELAB": {"L*": 69, "a*": -2, "b*": 4, "C*": 5}, "sunlight_absorbed_by_an_opaque_piece_percent": 62, "daylight_through_a_10_nm_film_percent": 34, "width_of_hyperbolic_range_eV": 0.53, "absorption_of_a_small_sphere_in_water_um2_per_um3": {"400 to 700 nm": 12, "700 to 1350 nm": 6.7}, "mean_interband_ε2_from_800_to_2500_nm": 1.4}, "structure": {"cell": {"a": 15.496, "b": 3.505, "c": 7.095, "beta": 102.69}, "sites": [["Hf", "4i", 0.1531, 0, 0.0795], ["Hf", "4i", 0.4997, 0, 0.2269], ["C", "2a", 0, 0, 0], ["S", "2c", 0, 0, 0.5], ["S", "4i", 0.3305, 0, 0.1732], ["S", "4i", 0.3356, 0, 0.6665]], "relaxed_in": "r²SCAN", "starting_structure": "a calculated one from the Alexandria database"}, "ground_state": {"method": "r²SCAN", "program": "dft", "energy_above_hull_meV_per_atom": 41, "magnetic_order": "none"}, "notes_on_the_results": {"notes": ["The free electrons' plasma energy is 3.31 eV (4.4 along b, 3.0 at 13° from a and 2.1 at 25° from c). The plasmon is given for light polarised in the direction in which the crystal conducts best. With the transitions between bands, the lowest plasmon lies at 1.33 eV, where that polarisation's ε₁ rises through zero and ε₂, with the free electrons' part, is 0.93.", "Up to 8 eV, the mean ε₂ of the transitions between bands has local peaks of 13 at 2.3 eV and 9.1 at 6.2 eV. For light polarised in the direction in which the crystal conducts best, the ε₂ of the transitions between bands is already over 1 at 0.3 eV, the lowest energy that is looked at, so no onset is given. But it falls under 1 higher up. Counting only energies below 5 eV, it stays there longest from 0.85 eV, and that stretch ends at 1.75 eV. It stays under 1 from the plasmon up to 1.75 eV, which is a clear window of 0.41 eV.", "At 633 nm, by axis, ε is 10 + 4.8i along b, 17 + 13i perpendicular to the bc plane and 19 + 6.0i along c. Depending on the polarisation, the reflectance runs from 31 to 44%, a contrast of 13 points.", "Between 0.5 and 5 eV, a small sphere of it in water absorbs with its most prominent peak at 1.19 eV, where its cross-section for each volume is 32 μm² per μm³ and ε is −3.3 + 1.4i for the polarisation that absorbs most. The sphere's plasmon needs ε₁ near −3.5 and a small ε₂.", "From 0.75 eV to 1.28 eV the crystal is hyperbolic: ε₁ is negative for one polarisation and positive for another, and in both larger in size than ε₂. The loss matters least at 0.90 eV, where ε is −14 + 3.4i along b and 5.2 + 1.3i nearly perpendicular to the ab plane. Its lower end is set by the positive ε₁, and just beyond it ε is 1.9 + 2.2i nearly perpendicular to the ab plane. Its upper end is set by the negative ε₁, and just beyond it ε is −0.90 + 1.0i along b."]}, "run_times": {"this_property": ["r²SCAN single point with independent-particle optics (10 atoms, 288 k-points, 145 bands, k·p interpolation between the k-points): 93 s on 4 vCPUs (AMD EPYC)."]}}